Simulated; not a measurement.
{"formula": "TaMnIrPt", "space_group": "Pmmm", "property": "magnetocrystalline anisotropy and orbital moments", "method": {"name": "r²SCAN with spin–orbit coupling, in the projected form, by second variation, summed by tetrahedra", "program": "dft", "known_error": "On 20 ferromagnetic metals in our tests, given their measured structures and orders, it had the measured easy direction for 16 and the anisotropy constant within a factor of two for 10, but another order can reverse its sign. r²SCAN has no unique form for spins that can tilt. On 60 random magnets with small cells, in the DFT code but with smearing, older PAW data and coarser k-meshes, the spin–orbit part in its multicollinear form, which we trust less, differed from the projected form's by a median of 21%, and had the other sign for 6. In the projected form, second variation came within 10% of self-consistent runs for 56 of the 58 of those that had both."}, "notes": ["The anisotropy field is 2K/M, the magnetic hardness is √(K/μ₀M²), and the bound on the energy product is for a coercivity as large as that field.", "The anisotropy is for 0 K, and includes the dipolar energy. We haven't tested the orbital moments against measurements.", "The remaining notes are on the crystal's structure and ground state.", "r²SCAN can give a metal moments that are too large, or that the real one lacks, and can choose the wrong order."], "caution": "Some of these results are doubtful; see the notes after them.", "structure": {"cell": {"a": 3.879, "b": 3.816, "c": 4.036}, "sites": [["Ta", "1a", 0, 0, 0], ["Mn", "1d", 0.5, 0, 0.5], ["Ir", "1f", 0.5, 0.5, 0], ["Pt", "1g", 0, 0.5, 0.5]], "relaxed_in": "r²SCAN", "starting_structure": "a calculated one from the Alexandria database"}, "values": {"anisotropy_constant_MJ_per_m3": 0.82, "anisotropy_energy_meV_per_magnetic_atom": 0.31, "easy_axis": "b", "hard_axis": "a", "direction_is_clear_of_the_k_point_error": true, "anisotropy_field_T": 3.7, "magnetic_hardness_parameter": 1.81, "bound_on_the_energy_product_kJ_per_m3": 63, "spin_magnetisation_T": 0.56, "orbital_moments_μB": {"spins along b": {"Ta": -0.061, "Mn": 0.03, "Ir": 0.02, "Pt": 0.002}, "spins along c": {"Ta": -0.052, "Mn": 0.002, "Ir": 0.013, "Pt": 0.012}}}, "ground_state": {"method": "r²SCAN", "program": "dft", "energy_above_hull_meV_per_atom": 91, "magnetic_order": "ferromagnetic"}, "notes_on_the_results": {"notes": ["Spin–orbit coupling is added to the collinear state by second variation. In r²SCAN the spin moments within atomic spheres are Ta −0.42, Mn 3.37, Ir 0.11, Pt 0.05 μB. The magnetic atoms are taken to be those of Mn.", "The easiest direction is b. Spins along c cost 0.306 meV per magnetic atom more, and along a, the hardest, 0.831. The barrier between the first two is K = 0.82 MJ/m³, to within about 0.16 from the k-points and how they are summed.", "In meV per magnetic atom, the energy along c less that along b is made of +0.306 from spin–orbit coupling in second variation with smearing, −0.032 from removing the smearing and +0.032 from the dipolar fields between the atoms (without a sample's shape). Half the change in each element's spin–orbit energy is Ta −1.324, Mn −0.589, Ir +0.856, Pt +1.487. That splits what two elements cause together equally between them, and would add up to the first part if second order were exact.", "Orbital moments are means over a site's atoms, projected on orthogonalised (Löwdin) atomic orbitals, in second variation, and positive where parallel to the atom's spin.", "The elements' parts nearly cancel, so second variation may be far off a self-consistent result.", "The dipolar part is summed over the spin density of the run without spin–orbit coupling. It leaves out each atom's field on itself, taking an atom to be all the points that lie nearest to it. With touching spheres as the atoms, it would be +0.034 meV per magnetic atom, in place of +0.032.", "In its projected form, r²SCAN sees the spin density only along the direction that is being tested, so a tilt of the spins away from that direction has no exchange field.", "The finest k-mesh has 18,522 points. The directions' energies are summed on it by tetrahedra, which have no smearing but converge more slowly with the k-mesh. The density, the spin and orbital moments and the elements' shares have a Gaussian smearing of 0.1 eV. The PAW data and the cutoff, of 627 eV, are the defaults of the DFT code."]}, "run_times": {"this_property": ["r²SCAN single point (4 atoms, 686 k-points, spin-polarised): 23 s on 4 vCPUs (Intel Xeon).", "NumPy and SciPy, dipolar sum over the spin density: 2 s on 4 vCPUs (Intel Xeon).", "r²SCAN single point with force-theorem magnetic anisotropy, continued from the converged state, 2 runs (4 atoms, 686 k-points, spin-polarised): 3.0 min (5,488-point k-mesh for the non-self-consistent bands) and 7.7 min (18,522-point k-mesh for the non-self-consistent bands) on 4 vCPUs (Intel Xeon).", "Together these used 45 vCPU-minutes."]}}